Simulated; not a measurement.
{"formula": "Eu2Mo2O7", "space_group": "R-3m", "property": "electric field gradients and quadrupole couplings", "method": {"name": "r²SCAN+U (U = 2.7 eV on Mo)", "program": "dft", "known_error": "In our tests on 74 crystals, none a known magnet or with a U, 83 quadrupole couplings lay typically 10% from the measured ones, but small ones can be far off, and in four salts with nearly degenerate d orbitals Fe's Mössbauer splittings were mostly 1.6 to 3 times too large."}, "notes": ["The gradients are for atoms at rest. Vzz is the tensor's principal value of largest size. A coupling is the size of eQVzz/h, for the isotope's tabulated quadrupole moment Q (Stone, IAEA, INDC(NDS)-0833, 2021). A site's number counts its element's sites in the structure's order.", "Spin–orbit coupling is left out, which can move the gradients at and beside Eu. In our tests it moved some heavy elements' by next to nothing, and Bi's in Bi₂Se₃ by over half.", "The gradients are those of the magnetic state, whose order, uneven filling of the orbitals or slight distortion can give a site a gradient or an asymmetry that the structure's symmetry forbids. Where it makes a site's atoms differ, the largest is given. An NQR line leaves out the hyperfine field of that order, which would split it.", "The remaining notes are on the crystal's structure and ground state.", "r²SCAN can make the volume of a compound of divalent Eu 5% too small. It also binds trivalent Eu too weakly, by about 0.6 eV for each Eu atom beyond its usual error, in our test against measurement.", "r²SCAN+U can choose the wrong magnetic order, or give one to a crystal that really has none.", "With a U, an order of the d orbitals can distort a crystal far more than it really does."], "caution": "Some of these results are doubtful; see the notes after them.", "structure": {"cell": {"a": 7.323, "c": 18.345}, "sites": [["Eu", "3a", 0, 0, 0], ["Eu", "9d", 0.5, 0, 0.5], ["Mo", "3b", 0, 0, 0.5], ["Mo", "9e", 0.5, 0, 0], ["O", "6c", 0, 0, 0.1237], ["O", "18h", 0.1338, 0.8662, 0.4442], ["O", "18h", 0.1353, 0.8647, 0.6962]], "relaxed_in": "r²SCAN+U (U = 2.7 eV on Mo)", "starting_structure": "a calculated one from the Materials Project"}, "values": {"sites": {"Eu1": {"Vzz_1e21_V_per_m2": null}, "Eu2": {"Vzz_1e21_V_per_m2": null}, "Mo1": {"Vzz_1e21_V_per_m2": -9.11, "asymmetry": 0.0, "isotope": "95Mo", "quadrupole_coupling_size_MHz": 4.85, "highest_NQR_line_MHz": 1.45}, "Mo2": {"Vzz_1e21_V_per_m2": 10.2, "asymmetry": 0.66, "isotope": "95Mo", "quadrupole_coupling_size_MHz": 5.44, "highest_NQR_line_MHz": 1.52}, "O1": {"Vzz_1e21_V_per_m2": 0.16, "asymmetry": 0.0, "Vzz_axis": "along c (towards a neighbouring Eu)", "isotope": "17O", "quadrupole_coupling_size_MHz": 0.101, "highest_NQR_line_MHz": 0.03}, "O2": {"Vzz_1e21_V_per_m2": 2.59, "asymmetry": 0.17, "Vzz_axis": "at 27° to its shortest bond (to Mo)", "isotope": "17O", "quadrupole_coupling_size_MHz": 1.6, "highest_NQR_line_MHz": 0.479}, "O3": {"Vzz_1e21_V_per_m2": -2.68, "asymmetry": 0.47, "Vzz_axis": "at 70° to its shortest bond (to Mo)", "isotope": "17O", "quadrupole_coupling_size_MHz": 1.66, "highest_NQR_line_MHz": 0.479}}}, "ground_state": {"method": "r²SCAN+U", "program": "dft", "energy_above_hull_meV_per_atom": 0, "magnetic_order": "ferromagnetic"}, "notes_on_the_results": {"notes": ["In 10²¹ V/m², Vzz comes out as −20.2 (asymmetry 0.00) at Eu1 and −19.7 (asymmetry 0.09) at Eu2. That isn't given as a value, since the f shell isn't half full, and this calculation can't be relied on for which of its orbitals are filled.", "By Löwdin's projections, O1's p orbital along the axis of Vzz holds 1.63 electrons, and the two across it 1.64 each on average; O2's p orbital along the axis of Vzz holds 1.60 electrons, and the two across it 1.68 each on average; O3's p orbital along the axis of Vzz holds 1.70 electrons, and the two across it 1.63 each on average. These counts move charge from anions to cations, so they compare only between sites with like neighbours, and to about 0.03 electron. In our tests an imbalance of under 0.2 electron followed the gradient poorly.", "At Mo1 and Mo2, a coarser mesh of k-points may change the gradient by up to a quarter, or by 0.04 × 10²¹ V/m² where it is small.", "The remaining notes are on the crystal's structure and ground state.", "The crystal's relaxation began in space group Fd-3m with 22 atoms in the primitive cell, and didn't keep that symmetry.", "One compound that might be among its lowest competing phases, Eu₄Mo₄O₁₁ (from the Materials Project, space group Pbam, with 76 atoms in its primitive cell), went uncalculated, so the energy above the hull may be too low.", "Its Eu has a moment of about 6 μB, which marks it as trivalent, or nearly so. The real trivalent ion has no moment in its ground state, since its orbital moment, which is left out here, cancels its spin. r²SCAN+U also puts its one empty majority-spin 4f level at or just above the Fermi level, which closes any real gap or makes it far too narrow.", "The Mo ions lie on a symmetry axis and, by a rough count from the net moment, may have their d level partly filled. Uniform strains that split it led to no clearly lower state, but no run started from a Jahn–Teller distortion that alternates from ion to ion. So r²SCAN+U could have missed a gap that needs such a distortion, or an order of the orbitals or charges.", "The electrons with a U may settle in several states, and this is the lowest that a search found in this cell.", "The ground state's Fermi level lies about 0.1 eV below a gap of about 0.6 eV, with 3 holes between them for every 22 atoms. r²SCAN puts europium's filled 4f states too high, which often closes a gap, and then makes its magnetic order unreliable. In that functional the crystal's electrons nearly fill whole bands, so the real one may well be a semiconductor."]}, "run_times": {"this_property": ["r²SCAN+U single point with electric field gradients, 2 runs (22 atoms, spin-polarised): 1.7 min (7×7×7 k-mesh) and 2.8 min (9×9×9 k-mesh) on 16 vCPUs (AMD EPYC).", "r²SCAN+U single point (22 atoms, 7×7×7 k-mesh, spin-polarised): 1.9 min on 16 vCPUs (AMD EPYC).", "Together these used 1.7 vCPU-hours."]}}